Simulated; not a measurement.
{"material": "amorphous Sb₂₀Se₈₀", "nominal_atomic_percent": {"Sb": 20.0, "Se": 80.0}, "how_its_cells_were_made": "A learned potential (a NEP) made 4 melts of about 100 atoms. Molecular dynamics on the forces of r²SCAN+rVV10, by our DFT code at Γ and a low cutoff, cooled them from 1200 to 300 K at 14 K/ps, under 0.3 GPa. The same functional and build, without spin, then relaxed each glass's atoms and volume at 0 K. The load was chosen to bring six trial glasses near their measured densities when a learned potential cooled them. So fast a quench leaves more disorder than a real glass has, and keeps some of its melt's bonds. The composition may really crystallise or unmix.", "cell": "Number 1 of 4. One cell's values scatter about the glass's.", "atoms_in_the_cell": {"Sb": 20, "Se": 80}, "structure": {"method": "A quench on DFT's forces, last relaxed in r²SCAN+rVV10 by our DFT code.", "cubic_cell_side_angstrom": 14.635, "positions_angstrom": {"Sb": [[3.89, 8.39, 4.6], [5.56, 14.61, 7.54], [12.48, 0.0, 6.46], [14.2, 5.18, 2.2], [13.91, 4.83, 12.91], [13.93, 11.66, 0.49], [10.67, 3.65, 4.73], [0.58, 10.02, 3.68], [2.87, 5.49, 14.43], [6.14, 6.21, 7.49], [7.7, 6.41, 1.65], [3.75, 12.1, 11.74], [2.3, 0.63, 4.34], [2.12, 3.95, 5.56], [8.95, 8.72, 7.05], [7.9, 0.36, 12.83], [2.85, 1.15, 10.67], [7.41, 13.61, 2.18], [3.14, 8.33, 10.83], [8.85, 13.91, 9.47]], "Se": [[12.18, 3.2, 8.74], [7.8, 3.6, 10.81], [10.78, 1.71, 7.59], [4.3, 12.52, 4.88], [3.49, 3.02, 12.41], [8.31, 11.34, 9.42], [7.17, 10.56, 6.38], [6.09, 5.09, 3.28], [9.25, 11.8, 2.51], [5.41, 1.99, 13.28], [0.27, 8.37, 14.31], [8.05, 14.38, 7.07], [9.3, 0.62, 1.15], [3.9, 12.68, 0.8], [0.56, 2.38, 10.25], [1.91, 7.57, 1.17], [9.55, 13.04, 4.51], [1.84, 13.89, 12.04], [4.78, 5.78, 9.91], [8.27, 2.67, 1.78], [6.81, 5.24, 14.06], [13.04, 9.48, 11.79], [1.76, 10.78, 5.91], [1.1, 7.24, 4.95], [5.43, 11.33, 3.24], [14.34, 11.62, 9.45], [2.04, 1.65, 6.77], [6.07, 12.85, 14.58], [3.97, 6.13, 3.21], [9.71, 8.69, 0.02], [12.17, 12.51, 9.51], [1.04, 3.71, 0.7], [0.96, 5.56, 8.49], [12.06, 3.85, 1.48], [7.7, 3.27, 8.47], [5.15, 9.8, 9.93], [7.92, 7.09, 5.34], [12.78, 10.67, 4.22], [6.58, 14.5, 10.61], [6.69, 9.44, 4.32], [5.29, 0.08, 4.93], [6.56, 7.05, 12.61], [11.43, 14.51, 4.11], [12.43, 5.0, 7.24], [1.99, 10.26, 12.28], [9.89, 7.76, 12.5], [12.49, 9.99, 1.99], [3.28, 2.9, 3.55], [0.93, 12.4, 2.33], [13.58, 0.76, 10.77], [6.1, 8.46, 1.39], [10.84, 5.4, 2.8], [11.29, 12.44, 7.32], [3.13, 4.58, 8.72], [13.88, 7.89, 10.27], [0.63, 12.89, 6.11], [0.84, 7.56, 7.26], [8.22, 2.71, 4.12], [4.3, 8.04, 7.06], [13.16, 6.78, 14.61], [12.46, 1.48, 12.72], [9.47, 2.14, 11.61], [4.9, 1.65, 0.96], [12.73, 5.93, 10.81], [5.54, 2.59, 7.85], [7.69, 9.87, 0.24], [9.3, 12.68, 12.78], [0.94, 13.33, 8.41], [10.21, 5.47, 6.54], [12.16, 13.55, 0.75], [1.52, 5.88, 12.25], [10.76, 9.54, 11.25], [14.25, 3.45, 4.54], [13.46, 0.75, 0.09], [3.74, 11.54, 9.18], [7.73, 11.26, 11.74], [4.41, 7.98, 13.12], [7.77, 7.54, 9.03], [3.01, 0.34, 0.95], [14.41, 1.29, 3.62]]}}, "density": {"method": "The volume that r²SCAN+rVV10 gave in our DFT code, after its own quench.", "known_error": "It wasn't checked against measurements of glasses with Sb or Te.", "g_per_cm3": 4.64}, "thermal_conductivity": {"method": "Calculated by the harmonic theory of Allen and Feldman, in r²SCAN+rVV10 without spin, by our plane-wave PAW DFT code. That relaxed the cell's atoms again at its volume, to 0.003 eV/Å, and found its force constants by perturbation theory, at 300 eV and Γ. They were interpolated to 4×4×4 wavevectors, with the long-ranged forces of the Born charges. A mode's diffusivity sums its couplings to the others by the heat flux, and we gave that sum's delta function a Gaussian's standard deviation of 0.33 meV, which is four spacings of the lower half of the modes. The modes have Bose–Einstein statistics, and the structure is frozen at every temperature. Anharmonicity, the long free paths of sound waves, any electrons' heat and a film's interfaces are left out.", "known_error": "It usually reads low, and it failed its check on changes. For about 35 chalcogenide glasses and films at room temperature, it gave a median of about 0.75 of the measured value, and 0.6 to 1.15 for eight in ten. Most bulk selenides read about 0.7, as did Ge₂Sb₂Te₅, the best-measured film, while one laboratory's films and two Te-rich glasses mostly read high. It followed the changes among bulk Ge–Ga–Se glasses, but among like tellurides it did worse than assuming none. Other temperatures are unchecked, and many such glasses soften or crystallise below 600 K. Those checks were on cells that learned potentials had cooled, and none has tested cells that DFT cooled.", "at_300_k_w_per_m_k": 0.13, "along_x_y_and_z_at_300_k_w_per_m_k": [0.127, 0.132, 0.131], "by_temperature_w_per_m_k": {"100 K": 0.121, "150 K": 0.126, "200 K": 0.128, "250 K": 0.129, "300 K": 0.13, "400 K": 0.13, "500 K": 0.131, "600 K": 0.131}}, "dielectric_response": {"method": "Perturbation theory in r²SCAN+rVV10 by our DFT code, on one shifted k-point, with the ions' part from the harmonic modes at Γ. One soft mode can dominate that part in a cell.", "known_error": "These weren't checked against measurements, and defect levels in a quenched cell's gap can inflate them. In 99 chalcogenide cells the electronic constant was a median 6% above that of a method in VASP, and the static one 9%.", "electronic_dielectric_constant": 8.92, "static_dielectric_constant": 14.7, "mean_born_charges_e": {"Sb": 2.72, "Se": -0.68}}, "run_times": ["r²SCAN+rVV10 relaxation, perturbation theory with a field and Allen–Feldman sums in our DFT code (100 atoms): 3,180 s on 16 vCPUs (Intel Xeon)."]}